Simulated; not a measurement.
{"material": "TiAl₂ on diamond(001)", "family": "contacts to diamond", "design": {"semiconductor": "diamond", "face": "(001)", "contact": "TiAl2", "termination": null}, "name": "TiAl₂ on diamond(001)", "semiconductor": "diamond", "semiconductor_face": "(001)", "contact": "TiAl2", "contact_structure": "relaxed from COD 1528043", "contact_space_group": "Cmmm", "spin": "none, so any magnetic order is left out", "terminating_element": null, "segregated_element": null, "method": "Periodic cells of alternating semiconductor and contact, each with two interfaces and its own orientation of the contact, which takes the strain. The learned potential PET-MAD chose each cell's endings and arrangement. Our DFT code then relaxed all but the semiconductor's middle in r²SCAN (PAW, 480 eV). A barrier joins r²SCAN's Fermi level to the bulk's HSE06 band edges through the electrostatic potential in that middle, with spin–orbit coupling in the valence edge. It and the interface energy are means of the cell's two interfaces. The interface energy is against the bulk semiconductor and the strained contact, whose strain energy is the learned potential's, at the chemical potentials given, which are in the middle of any range that is left free, and against the pure element for any added atoms. That with no reservoir has each cell at the potentials that favour it least, of those that the two crystals allow. A relaxation has settled once its forces are under 0.12 eV/Å and the next step promises under 0.03 eV, or once they are under 0.35 eV/Å and two steps have gained under 0.03 eV.", "check_against_measurements": {"summary": "This method failed its comparison with measurements on such contacts. Against published hole barriers of 38 contacts on bare or terminated diamond, it was 0.62 eV off (root mean square), and 0.31 eV too high on average. The difference between two contacts or terminations was 0.66 eV off, which ties with the 0.67 eV of predicting none. Compounds and interface energies are unchecked. That comparison came before terminated faces were made to keep their order, and a rerun of most of those cases was no better. The calculated gap is 5.30 eV, against a measured 5.47 (as quoted by Baumann and Nemanich, Journal of Applied Physics 83, 2072, 1998). So these values are this method's, and aren't known to be a real contact's.", "properties": {}}, "notes": ["with one cell, the barrier is that of the arrangement found, and another search could give a different one", "every interface is clean and at 0 K; the search lets the outer 3 to 4 Å of each crystal mix, which for a reactive metal can take up most or all of the contact, as that may be only 11 Å thick", "the search is short and can miss the lowest arrangement, and the barriers have no image lowering or band bending", "the k-mesh is shifted to leave out the zone's centre, so states at a band's very edge aren't sampled; a negative barrier means that the Fermi level lies in the band, and its size is rough", "VASP supplied the band edges' small steps from the k-mesh to the true extrema, and the spin–orbit shift"], "electron_barrier_eV": 3.95, "hole_barrier_eV": 1.35, "hse06_band_gap_eV": 5.3, "interface_energy_J_per_m2": 3.41, "interface_energy_with_no_reservoir_J_per_m2": 3.77, "values_are": "means over the cells", "cells_without_a_result": 0, "barrier_standard_error_eV": 0.31, "barrier_standard_error_is": "from the difference between a cell's two interfaces", "chemical_potentials_against_the_elements_eV": {"C": 0.0, "Ti": -0.71, "Al": -0.36}, "cells": [{"contact_face": "(010)", "contact_strains_percent": [1.7, -0.2], "area_angstrom2": 31.7, "formula": "C105Al20Ti12", "electron_barrier_eV": 3.95, "hole_barrier_eV": 1.35, "interface_energy_J_per_m2": 3.41, "rough_electron_barriers_at_the_semiconductors_upper_and_lower_faces_from_the_field_in_its_middle_eV": [4.25, 3.64], "k_mesh": [6, 6, 1], "largest_force_eV_per_angstrom": 0.208, "relaxation_settled": true, "thickest_mixed_layer_angstrom": 0.6, "contact_atoms": 32, "contact_atoms_over_3.6_angstrom_from_the_semiconductors": 22, "structure_from_the_learned_potential": {"lattice_angstrom": [[2.518, 5.035, 0.0], [-5.035, 2.518, 0.0], [-1.422, 1.646, 35.015]], "species": ["Ti", "Al", "Ti", "Al", "Al", "Al", "Ti", "Ti", "C", "C", "C", "C", "C", "C", "C", "C", "C", "C", "C", "C", "C", "C", "C", "C", "C", "C", "C", "C", "C", "C", "C", "C", "C", "C", "C", "C", "C", "C", "C", "C", "C", "C", "C", "C", "C", "C", "C", "C", "C", "C", "C", "C", "C", "C", "C", "C", "C", "C", "C", "C", "C", "C", "C", "C", "C", "C", "C", "C", "C", "C", "C", "C", "C", "C", "C", "C", "C", "C", "C", "C", "C", "C", "C", "C", "C", "C", "C", "C", "C", "C", "C", "C", "C", "C", "C", "C", "C", "C", "C", "C", "C", "C", "C", "C", "C", "C", "C", "C", "C", "C", "C", "C", "Ti", "Ti", "C", "Al", "Al", "Ti", "Al", "Al", "Ti", "Al", "Al", "Al", "Al", "Ti", "Ti", "Al", "Al", "Al", "Al", "Ti", "Ti", "Al", "Al", "Al", "Al"], "cartesian_positions_angstrom": [[-3.768, 5.043, -13.633], [0.005, 0.01, -13.456], [-2.511, 1.268, -13.481], [-1.251, 3.783, -13.347], [-3.49, 3.492, -11.524], [0.997, 4.065, -11.52], [-1.355, 5.369, -11.013], [-1.138, 2.193, -11.012], [-2.474, 3.779, -9.81], [-0.029, 3.777, -9.809], [-2.534, 6.737, -9.757], [0.029, 0.818, -9.749], [-2.51, 1.263, -9.723], [-1.252, 3.781, -8.938], [-3.736, 3.729, -8.938], [1.233, 3.837, -8.937], [-1.258, 1.227, -8.896], [-1.248, 6.335, -8.896], [1.266, 2.524, -8.061], [-1.242, 2.512, -7.999], [-1.271, 5.052, -7.995], [-3.73, 2.533, -7.966], [1.227, 5.03, -7.964], [-2.524, 5.027, -7.127], [0.013, 2.52, -7.137], [-5.028, 2.513, -7.102], [-2.496, 2.514, -7.093], [-0.008, 5.042, -7.094], [-2.514, 6.288, -6.217], [0.004, 1.261, -6.228], [-2.504, 3.772, -6.209], [0.004, 3.775, -6.224], [-2.507, 1.26, -6.206], [1.26, 3.774, -5.336], [-1.244, 3.769, -5.331], [-1.25, 1.25, -5.325], [-3.776, 3.774, -5.338], [-1.248, 6.296, -5.326], [1.258, 2.514, -4.452], [-1.259, 2.512, -4.446], [1.259, 5.028, -4.444], [-1.258, 5.03, -4.45], [-3.777, 2.521, -4.444], [0.0, 5.036, -3.561], [-2.518, 2.518, -3.561], [-2.518, 5.036, -3.561], [0.0, 0.0, -3.561], [0.0, 2.518, -3.561], [0.0, 6.294, -2.67], [-2.518, 3.777, -2.67], [-2.518, 6.294, -2.67], [0.0, 1.259, -2.67], [0.0, 3.777, -2.67], [1.259, 3.777, -1.78], [-1.259, 1.259, -1.78], [-1.259, 3.777, -1.78], [-1.259, 6.294, -1.78], [-3.777, 3.777, -1.78], [1.259, 5.036, -0.89], [-1.259, 2.518, -0.89], [-1.259, 5.036, -0.89], [-3.777, 2.518, -0.89], [1.259, 2.518, -0.89], [-2.518, 5.036, 0.0], [0.0, 0.0, 0.0], [0.0, 2.518, 0.0], [0.0, 5.036, 0.0], [-2.518, 2.518, 0.0], [-2.518, 6.294, 0.89], [0.0, 1.259, 0.89], [0.0, 3.777, 0.89], [-2.518, 1.259, 0.89], [-2.518, 3.777, 0.89], [-1.259, 3.777, 1.78], [-1.259, 6.294, 1.78], [-3.777, 3.777, 1.78], [1.259, 3.777, 1.78], [-1.259, 1.259, 1.78], [-1.259, 5.036, 2.67], [-3.777, 2.518, 2.67], [1.259, 2.518, 2.67], [1.259, 5.036, 2.67], [-1.259, 2.518, 2.67], [0.0, 2.518, 3.561], [0.0, 5.036, 3.561], [-2.518, 2.518, 3.561], [-2.518, 5.036, 3.561], [0.0, 0.0, 3.561], [0.002, 1.261, 4.446], [0.002, 3.776, 4.449], [0.009, 6.297, 4.445], [-2.518, 3.777, 4.45], [-2.52, 6.29, 4.451], [-1.252, 1.258, 5.317], [-1.26, 3.795, 5.334], [1.26, 3.753, 5.333], [-1.261, 6.302, 5.342], [-3.775, 3.771, 5.354], [-1.248, 2.546, 6.181], [1.261, 5.002, 6.184], [-1.241, 5.068, 6.252], [1.242, 2.493, 6.261], [-3.77, 2.515, 6.272], [0.06, 5.076, 7.074], [-0.053, 2.498, 7.097], [-2.468, 2.524, 7.124], [2.472, 4.996, 7.164], [-2.516, 5.039, 7.184], [-2.154, 1.238, 7.914], [-0.384, 1.322, 7.954], [-2.403, 3.743, 8.013], [-2.671, 6.286, 8.053], [0.013, 3.88, 8.795], [-4.056, 2.8, 9.301], [-2.054, 3.607, 9.418], [-1.464, 1.502, 9.795], [-2.691, 5.522, 9.886], [-2.006, 3.512, 11.61], [0.464, 2.252, 11.528], [-0.812, 6.107, 11.632], [1.696, 4.817, 11.722], [-2.686, 5.414, 13.568], [-1.411, 1.663, 13.592], [-0.167, 4.165, 13.566], [-3.929, 2.917, 13.585], [1.726, 4.795, 15.449], [-2.04, 3.545, 15.443], [0.469, 2.282, 15.648], [-0.788, 6.059, 15.639], [-2.675, 5.43, 17.496], [-1.419, 1.654, 17.503], [-0.155, 4.172, 17.697], [-3.936, 2.913, 17.689], [0.484, 2.28, 19.565], [-0.798, 6.065, 19.566], [-2.071, 3.54, 19.576], [1.758, 4.802, 19.577]]}, "structure_relaxed_in_r2scan": {"lattice_angstrom": [[2.518, 5.035, 0.0], [-5.035, 2.518, 0.0], [-1.381, 1.665, 34.993]], "species": ["Ti", "Al", "Ti", "Al", "Al", "Al", "Ti", "Ti", "C", "C", "C", "C", "C", "C", "C", "C", "C", "C", "C", "C", "C", "C", "C", "C", "C", "C", "C", "C", "C", "C", "C", "C", "C", "C", "C", "C", "C", "C", "C", "C", "C", "C", "C", "C", "C", "C", "C", "C", "C", "C", "C", "C", "C", "C", "C", "C", "C", "C", "C", "C", "C", "C", "C", "C", "C", "C", "C", "C", "C", "C", "C", "C", "C", "C", "C", "C", "C", "C", "C", "C", "C", "C", "C", "C", "C", "C", "C", "C", "C", "C", "C", "C", "C", "C", "C", "C", "C", "C", "C", "C", "C", "C", "C", "C", "C", "C", "C", "C", "C", "C", "C", "C", "Ti", "Ti", "C", "Al", "Al", "Ti", "Al", "Al", "Ti", "Al", "Al", "Al", "Al", "Ti", "Ti", "Al", "Al", "Al", "Al", "Ti", "Ti", "Al", "Al", "Al", "Al"], "cartesian_positions_angstrom": [[-3.77, 5.04, -13.654], [0.005, 0.004, -13.468], [-2.514, 1.262, -13.502], [-1.253, 3.779, -13.364], [-3.51, 3.548, -11.524], [1.012, 4.006, -11.519], [-1.375, 5.378, -11.065], [-1.124, 2.175, -11.068], [-2.476, 3.745, -9.808], [-0.024, 3.809, -9.81], [-2.54, 6.728, -9.757], [0.04, 0.831, -9.761], [-2.509, 1.266, -9.753], [-1.25, 3.777, -8.942], [-3.739, 3.718, -8.933], [1.238, 3.836, -8.932], [-1.248, 1.229, -8.908], [-1.251, 6.331, -8.907], [1.267, 2.517, -8.068], [-1.23, 2.508, -8.011], [-1.272, 5.048, -8.014], [-3.729, 2.525, -7.975], [1.228, 5.033, -7.978], [-2.519, 5.036, -7.144], [0.018, 2.516, -7.142], [-5.028, 2.515, -7.118], [-2.491, 2.509, -7.108], [-0.01, 5.044, -7.111], [-2.519, 6.292, -6.233], [0.009, 1.257, -6.234], [-2.51, 3.779, -6.235], [-0.0, 3.774, -6.237], [-2.515, 1.258, -6.218], [1.26, 3.775, -5.344], [-1.254, 3.772, -5.345], [-1.255, 1.257, -5.34], [-3.77, 3.777, -5.343], [-1.256, 6.289, -5.337], [1.259, 2.518, -4.451], [-1.259, 2.515, -4.45], [1.261, 5.034, -4.451], [-1.259, 5.029, -4.45], [-3.779, 2.516, -4.452], [0.0, 5.036, -3.561], [-2.518, 2.518, -3.561], [-2.518, 5.036, -3.561], [0.0, 0.0, -3.561], [0.0, 2.518, -3.561], [0.0, 6.294, -2.67], [-2.518, 3.777, -2.67], [-2.518, 6.294, -2.67], [0.0, 1.259, -2.67], [0.0, 3.777, -2.67], [1.259, 3.777, -1.78], [-1.259, 1.259, -1.78], [-1.259, 3.777, -1.78], [-1.259, 6.294, -1.78], [-3.777, 3.777, -1.78], [1.259, 5.036, -0.89], [-1.259, 2.518, -0.89], [-1.259, 5.036, -0.89], [-3.777, 2.518, -0.89], [1.259, 2.518, -0.89], [-2.518, 5.036, 0.0], [0.0, 0.0, 0.0], [0.0, 2.518, 0.0], [0.0, 5.036, 0.0], [-2.518, 2.518, 0.0], [-2.518, 6.294, 0.89], [0.0, 1.259, 0.89], [0.0, 3.777, 0.89], [-2.518, 1.259, 0.89], [-2.518, 3.777, 0.89], [-1.259, 3.777, 1.78], [-1.259, 6.294, 1.78], [-3.777, 3.777, 1.78], [1.259, 3.777, 1.78], [-1.259, 1.259, 1.78], [-1.259, 5.036, 2.67], [-3.777, 2.518, 2.67], [1.259, 2.518, 2.67], [1.259, 5.036, 2.67], [-1.259, 2.518, 2.67], [0.0, 2.518, 3.561], [0.0, 5.036, 3.561], [-2.518, 2.518, 3.561], [-2.518, 5.036, 3.561], [0.0, 0.0, 3.561], [0.0, 1.255, 4.446], [-0.002, 3.78, 4.45], [-0.002, 6.294, 4.449], [-2.52, 3.782, 4.454], [-2.52, 6.289, 4.455], [-1.255, 1.261, 5.319], [-1.26, 3.799, 5.336], [1.259, 3.757, 5.343], [-1.266, 6.299, 5.354], [-3.78, 3.768, 5.357], [-1.254, 2.552, 6.18], [1.25, 5.01, 6.199], [-1.247, 5.061, 6.259], [1.24, 2.492, 6.261], [-3.779, 2.508, 6.266], [0.044, 5.086, 7.094], [-0.056, 2.491, 7.092], [-2.474, 2.526, 7.116], [2.468, 4.999, 7.164], [-2.518, 5.032, 7.176], [-2.148, 1.256, 7.925], [-0.397, 1.317, 7.938], [-2.439, 3.751, 8.009], [-2.663, 6.275, 8.051], [0.036, 3.845, 8.77], [-4.029, 2.781, 9.269], [-1.994, 3.586, 9.404], [-1.451, 1.528, 9.791], [-2.617, 5.488, 9.864], [-1.985, 3.548, 11.653], [0.517, 2.262, 11.58], [-0.756, 6.109, 11.688], [1.764, 4.819, 11.726], [-2.641, 5.43, 13.607], [-1.364, 1.682, 13.611], [-0.114, 4.178, 13.602], [-3.884, 2.932, 13.634], [1.778, 4.813, 15.496], [-1.999, 3.56, 15.487], [0.518, 2.301, 15.648], [-0.743, 6.076, 15.643], [-2.629, 5.445, 17.481], [-1.375, 1.67, 17.492], [-0.113, 4.186, 17.632], [-3.897, 2.929, 17.621], [0.539, 2.303, 19.535], [-0.77, 6.07, 19.535], [-2.024, 3.56, 19.515], [1.792, 4.814, 19.52]]}}], "notes_on_the_results": {"notes": ["the search could add or remove atoms at the chemical potentials given, as if from a reservoir, and the interface energy includes what that gained; had the two crystals been their only source, with pure elements left over, the same cells would give 3.77 J/m², or less if those elements reacted in turn"]}, "run_times": ["structure search with the learned potential PET-MAD (137 atoms): 798 s on 16 vCPUs (AMD EPYC).", "r²SCAN relaxation in our DFT code (137 atoms): 160 s on 16 vCPUs (Intel Xeon).", "r²SCAN single point in our DFT code (137 atoms): 459 s on 16 vCPUs (Intel Xeon)."]}